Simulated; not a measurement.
{"formula": "FePd4Cu3", "space_group": "P4/mmm", "property": "electric field gradients and quadrupole couplings", "method": {"name": "r²SCAN", "program": "our DFT code", "known_error": "In our tests on 74 crystals, none a known magnet or with a U, 83 quadrupole couplings lay typically 10% from the measured ones, but small ones can be far off, and in four salts with nearly degenerate d orbitals Fe's Mössbauer splittings were mostly 1.6 to 3 times too large."}, "notes": ["The gradients are for atoms at rest. Vzz is the tensor's principal value of largest size. A coupling is the size of eQVzz/h, for the isotope's tabulated quadrupole moment Q (Stone, IAEA, INDC(NDS)-0833, 2021). A site's number counts its element's sites in the structure's order.", "The gradient at Pd is what is left of large parts that cancel. In our repeats of gradients over 0.3 × 10²¹ V/m² that passed our other checks, our DFT code's and VASP's sizes differed by over a quarter at 3 of 36 sites of Pd and 12 of 55 of Pt.", "The gradients are those of the magnetic state, whose order, uneven filling of the orbitals or slight distortion can give a site a gradient or an asymmetry that the structure's symmetry forbids. Where it makes a site's atoms differ, the largest is given. An NQR line leaves out the hyperfine field of that order, which would split it.", "The remaining notes are on the crystal's structure and ground state.", "r²SCAN can give a metal moments that are too large, or that the real one lacks, and can choose the wrong order."], "caution": "Some of these results are doubtful; see the notes after them.", "values": {"sites": {"Fe": {"Vzz_1e21_V_per_m2": -1.32, "asymmetry": 0.0}, "Pd": {"Vzz_1e21_V_per_m2": -2.16, "asymmetry": 0.46, "isotope": "105Pd", "quadrupole_coupling_size_MHz": 34.5, "highest_NQR_line_MHz": 9.98}, "Cu1": {"Vzz_1e21_V_per_m2": 0.64, "asymmetry": 0.0, "Vzz_axis": "along c", "isotope": "63Cu", "quadrupole_coupling_size_MHz": 3.39, "highest_NQR_line_MHz": 1.69}, "Cu2": {"Vzz_1e21_V_per_m2": -1.38, "asymmetry": 0.0, "Vzz_axis": "along c", "isotope": "63Cu", "quadrupole_coupling_size_MHz": 7.35, "highest_NQR_line_MHz": 3.67}, "Cu3": {"Vzz_1e21_V_per_m2": 0.06, "asymmetry": 0.0, "Vzz_axis": "along c", "isotope": "63Cu", "quadrupole_coupling_size_MHz": 0.299, "highest_NQR_line_MHz": 0.149}}}, "structure": {"cell": {"a": 4.18, "c": 6.118}, "sites": [["Fe", "1a", 0, 0, 0], ["Pd", "4i", 0, 0.5, 0.2499], ["Cu", "1b", 0, 0, 0.5], ["Cu", "1c", 0.5, 0.5, 0], ["Cu", "1d", 0.5, 0.5, 0.5]], "relaxed_in": "r²SCAN", "starting_structure": "a calculated one from the Alexandria database"}, "ground_state": {"method": "r²SCAN", "program": "our DFT code", "energy_above_hull_meV_per_atom": 0, "magnetic_order": "ferromagnetic"}, "notes_on_the_results": {"notes": ["At Cu3, a coarser mesh of k-points changes the gradient by 14%.", "By Löwdin's projections, Cu1's d orbitals hold 9.79 electrons, and dxy + dx²−y² − (dxz + dyz)/2 − dz² is +0.02, with z along the axis of Vzz; Cu2's d orbitals hold 9.77 electrons, and dxy + dx²−y² − (dxz + dyz)/2 − dz² is −0.03, with z along the axis of Vzz; Cu3's d orbitals hold 9.78 electrons, and dxy + dx²−y² − (dxz + dyz)/2 − dz² is 0.00, with z along the axis of Vzz. These counts move charge from anions to cations, so they compare only between sites with like neighbours, and to about 0.03 electron. A positive imbalance makes Vzz more positive, but uneven p orbitals, which aren't counted, often outweigh it.", "At Fe and Pd, a coarser mesh of k-points may change the gradient by up to a quarter, or by 0.04 × 10²¹ V/m² where it is small."]}, "run_times": {"this_property": ["Our DFT code, r²SCAN single point with electric field gradients, 2 runs (8 atoms, spin-polarised): 41 s (1,694 k-points) and 70 s (3,528 k-points) on 16 vCPUs (AMD EPYC).", "Our DFT code, r²SCAN single point (8 atoms, 784 k-points, spin-polarised): 76 s on 4 vCPUs (AMD EPYC).", "Together these used 35 vCPU-minutes."]}}